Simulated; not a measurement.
{"step": "AlCl4* → AlCl3* + Cl*", "face": "RuAl(100)", "about": "Part of a network of reactions for the thermal atomic layer deposition of RuAl on itself. The slab was cut from the crystal at rev-vdW-DF2's lattice (a = 2.993 Å), and is 8.8 Å thick, with its lowest 57% of atoms held and Al outermost. In rev-vdW-DF2 it had the lowest surface energy of 8 endings of 5 low-index faces that aren't polar, each in its smallest cell, at chemical potentials midway between those of the film's equilibria with its two neighbouring solids. In rev-vdW-DF2's tests of this slab with Cl, CO and an adatom, a finer k-mesh than the energies' moved an energy of adsorption by up to 0.02 eV (0.9%), a wider cell (where the site was the same) by 0.02 eV (0.9%), and more held layers by 0.02 eV (1.2%), where the percentages are of those energies' mean size.", "method": "Plane-wave PAW DFT in our DFT code. rev-vdW-DF2 made the structures and vibrations, from starts that learned potentials proposed, and r²SCAN+rVV10, optB88-vdW and RPBE are single points on those structures. optB88-vdW is close kin to rev-vdW-DF2, so their agreement shows little, and RPBE has no dispersion, so it binds large fragments too weakly. A star marks what is adsorbed. Each fragment is alone in its cell on a clean face, where a film that grows is crowded and rough. Energies are electronic, with no zero-point energy unless they say so. The slab is Al48Ru36, with its lowest 48 atoms held, in a cell of 1.07 nm² by 25 Å, with a dipole correction. Its k-mesh is 2×2 shifted for structures and 3×3 for energies, which are extrapolated from a Gaussian smearing of 0.2 eV. Each energy had a search for lower electronic states. rev-vdW-DF2's also tested for a magnet, and the other methods have spin only where it found one. Wavenumbers are with the slab held still, so by the reduced mass the stretch of a bond to one of its atoms is too low, by up to about half where that atom is much the lighter. Reactants and products are each at their lowest found, and apart, from runs that aren't among those timed here. For a metal complex that any cycle doses, a whole silane, H2, O2, O3 and N2O, that is only among the forms in which it lands from the gas. Atoms count as bonded within 1.22 times the sum of their covalent radii plus 0.1 Å, and hollows of different stacking aren't told apart.", "search": "The learned potential PET-MAD began 18 scans and 40 guesses with the bonds half made, and refined the lowest, which it also tried at 24 other places. Another learned potential climbed from 32 copies of the lowest tops. DFT tried 1 of the lowest paths, and a lower one may exist. Moves between sites and conformers are taken to be faster than the step. One calculator jumped between all these structures, which is the likely cause of any warning on its trajectory's energy.", "known_errors": ["Against 15 barriers of small molecules on Ru, Rh, Ir and NiAl, derived from measurements (three are those of functionals that match molecular beams, one of them RPBE), the mean absolute error was 0.41 eV (46% of the mean size) in rev-vdW-DF2, 0.50 (55%) in r²SCAN+rVV10, 0.35 (39%) in optB88-vdW and 0.16 (18%) in RPBE. On average rev-vdW-DF2 put the 7 from the gas 0.56 eV (77%) too low, the 5 splittings on the surface 0.29 eV (31%) too low and the 3 recombinations 0.28 eV (22%) too high. In rev-vdW-DF2, 29 differences between them of over 0.2 eV (0.87 on average) were 58% off, and 86% had the right sign. So rev-vdW-DF2 missed our pass mark (0.2 eV and 25%, with differences under 50% off and 85% right in sign). RPBE met it. Trends between faces are barely tested. No measured case had a halogen, a precursor or a large ligand, or was on Mo or a silicide.", "In all 26 whole reactions that were checked against tabulated enthalpies (of metal halides, carbonyls and RuO₄), all four methods put the way from the gaseous precursor to the film too far uphill, by a mean 1.6 to 1.9 eV a molecule (47% to 57% of the mean size). Their spread doesn't show this error, and how it's shared among the steps is unknown.", "A random 162 steps were searched again on PET-MAD alone, about three times as hard and from another seed. In rev-vdW-DF2 its top was over 0.1 eV lower (about 14% of a typical barrier) in 24, and that much higher in 11. Only 10 of the lower ones were converged saddles that lead to the products, and those were at most 0.5 eV lower.", "As a test of the program alone, VASP made r²SCAN+rVV10 single points on the same structures for 1099 steps of smaller fragments without spin. Its barriers differed from our DFT code's by a mean 0.004 eV (0.6% of their mean size), and by at most 0.03."], "outcome": "The top is a saddle that was converged on DFT's forces, with a negative curvature along its mode. DFT relaxations from its two sides gave the structures before and after it. Those could stop at 0.05 eV/Å, so either may be a shelf and no true minimum.", "top_above_the_reactants_eV": {"rev-vdW-DF2": 0.22, "r²SCAN+rVV10": 0.28, "optB88-vdW": 0.2, "RPBE": 0.16, "range": "0.12 eV, 56% of their mean size (0.08 eV without RPBE)"}, "reaction_energy_eV": {"rev-vdW-DF2": 0.04, "r²SCAN+rVV10": 0.11, "optB88-vdW": 0.0, "RPBE": -0.18, "range": "0.29 eV, of values near zero (0.11 eV without RPBE)", "signs": "differ, but only by RPBE's"}, "rates": {"about": "By transition-state theory, at kT/h over the highest in free energy of the top and the two sides, with no tunnelling, diffusion or count of equivalent paths. Where two fragments meet, a constant is per site, and is to be multiplied by both coverages. The adsorbate's atoms vibrate harmonically on a rigid slab, with imaginary modes and those under 50 cm⁻¹ raised to that, which understates the entropy of what is loosely bound.", "°C": [200, 300, 400], "forward": {"rev-vdW-DF2_zero_point_change_to_the_top_eV": -0.01, "rev-vdW-DF2_prefactor_over_the_top_at_300_°C_per_s": "5.7e+12", "log10_rate_constant_per_s": {"rev-vdW-DF2": [10.5, 10.9, 11.2], "r²SCAN+rVV10": [9.8, 10.4, 10.7], "optB88-vdW": [10.7, 11.1, 11.3], "RPBE": [11.1, 11.4, 11.6], "range": [1.3, 1.0, 0.9], "range_without_RPBE": [0.9, 0.7, 0.6]}}, "backward": {"rev-vdW-DF2_zero_point_change_to_the_top_eV": 0.0, "rev-vdW-DF2_prefactor_over_the_top_at_300_°C_per_s": "4.9e+11", "log10_rate_constant_per_s": {"rev-vdW-DF2": [9.8, 10.1, 10.4], "r²SCAN+rVV10": [9.9, 10.2, 10.4], "optB88-vdW": [9.6, 10.0, 10.2], "RPBE": [8.1, 8.7, 9.2], "range": [1.8, 1.5, 1.2], "range_without_RPBE": [0.3, 0.2, 0.2]}}}, "in_rev-vdW-DF2": {"apart": {"AlCl4*": "Al to 4 Al and 1 Ru; Cl to 1 Al (×4)", "AlCl3*": "Al to 4 Al and 1 Ru; Cl to 1 Al (×3)", "Cl*": "Cl to 1 Al"}, "along_the_path": {"before": {"eV_against_the_top_on_the_structures_mesh": -0.23, "parting_Al1–Cl4_Å": 2.38, "bonded": "Al to 4 Al and 1 Ru; Cl to 1 Al (×4)"}, "top": {"eV_against_the_top_on_the_structures_mesh": 0.0, "parting_Al1–Cl4_Å": 3.5, "bonded": "Al to 4 Al and 1 Ru; Cl to 1 Al (×3); Cl to 2 Al"}, "after": {"eV_against_the_top_on_the_structures_mesh": -0.03, "parting_Al1–Cl4_Å": 3.83, "bonded": "Al to 4 Al and 1 Ru; Cl to 1 Al (×3); Cl to 2 Al"}}, "at_the_top": {"bonds_to_the_slab_Å": {"Al1–Ru(s)": [2.48], "Al1–Al(s)": [2.69, 2.77, 2.81, 2.96], "Cl2–Al(s)": [2.49], "Cl3–Al(s)": [2.38], "Cl4–Al(s)": [2.33, 2.81], "Cl5–Al(s)": [2.58]}, "own_bonds_Å": {"Al1–Cl2": 2.26, "Al1–Cl3": 2.32, "Al1–Cl5": 2.24}, "bader_charge_e": -1.31, "bader_charges_e": {"Al1": 2.11, "Cl2": -0.86, "Cl3": -0.87, "Cl4": -0.84, "Cl5": -0.85}, "work_function_eV": {"clean": 3.36, "with_it": 4.35}, "d_band_centre_of_the_bonded_atoms_when_clean_eV": -1.24, "largest_move_of_a_slab_atom_Å": 0.54, "wavenumbers_cm-1": "43i 72 80 81 106 132 145 171 174 183 224 231 330 376 431", "structure_Å": "Al1 0.00 0.00 1.75; Cl2 0.74 -1.94 2.64; Cl3 -2.16 -0.34 2.51; Cl4 3.46 0.11 2.22; Cl5 0.21 2.01 2.70; Ru(s) 0.18 0.07 -0.72; Al(s) 0.67 -2.17 0.16; Al(s) -0.22 2.31 0.17; Al(s) 2.45 0.49 0.16; Al(s) -2.11 -0.38 0.13; Al(s) 4.70 -1.14 0.03"}}, "run_times": ["a search for a fragment's poses with the learned potential PET-MAD (89 atoms): 515 s on 16 vCPUs (AMD EPYC).", "a search for a step's saddles with the learned potential PET-MAD (89 atoms): 743 s on 16 vCPUs (AMD EPYC).", "rev-vdW-DF2 search for a saddle and its ends in our DFT code, with the learned potential PET-MAD choosing the steps (89 atoms): 212 s on 16 vCPUs (AMD EPYC).", "rev-vdW-DF2 relaxation of a slab in our DFT code (84 atoms): 28 s on 16 vCPUs (AMD EPYC).", "rev-vdW-DF2 single point on a slab in our DFT code, with a search for lower electronic states, 3 runs (84 to 89 atoms): 19 to 280 s each on 16 vCPUs (AMD EPYC).", "r²SCAN+rVV10 single point on a slab in our DFT code, with a search for lower electronic states, 2 runs (84 to 89 atoms): 89 to 149 s each on 16 vCPUs (AMD EPYC).", "optB88-vdW single point on a slab in our DFT code, with a search for lower electronic states, 2 runs (84 to 89 atoms): 39 to 42 s each on 16 vCPUs (AMD EPYC).", "RPBE single point on a slab in our DFT code, with a search for lower electronic states, 2 runs (84 to 89 atoms): 21 to 41 s each on 16 vCPUs (AMD EPYC).", "searches for saddles and their ends with a learned potential, and not DFT (89 atoms): 14 s on one shared H100.", "rev-vdW-DF2 force constants of an adsorbate by finite differences in our DFT code (89 atoms): 407 s on 16 vCPUs (AMD EPYC)."]}